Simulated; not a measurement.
{"formula": "Mg3Mn2Al18", "space_group": "Fd-3m", "property": "magnetocrystalline anisotropy and orbital moments", "method": {"name": "r²SCAN with spin–orbit coupling, by second variation with a local stand-in for r²SCAN's exchange–correlation kernel in the spins' response", "program": "dft", "known_error": "We haven't tested its orbital moments against measurements."}, "notes": ["Orbital moments are means over a site's atoms, within atomic spheres, in second variation, and positive where parallel to the atom's spin.", "The finest k-mesh has 64 points, with 389 empty bands and a smearing of 0.1 eV.", "An element's sites are numbered as they come in the structure.", "The remaining notes are on the crystal's structure and ground state.", "r²SCAN can give a metal moments that are too large, or that the real one lacks, and can choose the wrong order."], "values": {"anisotropy_constant_MJ_per_m3": null, "spin_magnetisation_T": 0.12, "orbital_moments_μB": {"spins along a": {"Mn": 0.007}}}, "structure": {"origin_choice": 2, "cell": {"a": 14.394}, "sites": [["Mg", "8a", 0.125, 0.125, 0.125], ["Mg", "16c", 0, 0, 0], ["Mn", "16d", 0.5, 0.5, 0.5], ["Al", "48f", 0.488, 0.125, 0.125], ["Al", "96g", 0.0582, 0.0582, 0.326]], "relaxed_in": "r²SCAN", "starting_structure": "a calculated one from the Materials Project"}, "ground_state": {"method": "r²SCAN", "program": "dft", "energy_above_hull_meV_per_atom": 0, "magnetic_order": "ferromagnetic"}, "notes_on_the_results": {"notes": ["Spin–orbit coupling is added to the collinear state by second variation. In r²SCAN the spin moments within atomic spheres are Mg1 0.07, Mn 2.28, Al1 −0.03, Al2 −0.03 μB.", "The crystal and its order are cubic, so to second order in the coupling no direction is favoured. The fourth-order constant that is left isn't calculated. In a metal it is usually some hundredths of a MJ/m³, but can be much more where an atom has a large orbital moment."]}, "run_times": {"this_property": ["r²SCAN single point with force-theorem magnetic anisotropy (46 atoms, 4×4×4 k-mesh, spin-polarised): 2.0 min on 16 vCPUs (AMD EPYC)."]}}